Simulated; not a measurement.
{"material": "amorphous Zn₅₂In₂₉Si₁₉ oxide", "nominal_atomic_percent": {"In": 12.42, "O": 57.17, "Si": 8.14, "Zn": 22.27}, "how_its_cells_were_made": "The learned potential PET-MAD-S 1.6 cooled 6 melts of about 98 atoms (starting temperature 3500 to 3900 K) at 78 to 85 K/ps, with its pressure corrected to DFT's, to 45% of their starting temperature, and then to 300 K in a few ps. VASP, in r²SCAN+rVV10 without spin, then relaxed each glass's atoms and volume at 0 K. Springs kept the hot anions from pairing. So fast a quench leaves more disorder than a real glass has, and the composition may really crystallise or unmix.", "cell": "Number 3 of 6. One cell's values scatter about the glass's.", "atoms_in_the_cell": {"In": 12, "O": 56, "Si": 8, "Zn": 22}, "structure": {"method": "A learned potential's quench, last relaxed in r²SCAN+rVV10 by our DFT code.", "cubic_cell_side_angstrom": 10.7, "positions_angstrom": {"In": [[8.18, 1.29, 1.47], [1.27, 8.22, 5.2], [10.56, 3.11, 4.07], [4.06, 10.5, 5.49], [4.56, 4.19, 0.86], [7.56, 4.19, 2.89], [10.0, 4.12, 0.72], [9.42, 9.34, 7.54], [1.59, 10.46, 2.68], [4.89, 1.27, 2.36], [10.56, 1.19, 10.17], [9.77, 6.89, 2.76]], "O": [[1.42, 1.75, 3.38], [5.77, 8.25, 2.16], [7.9, 6.26, 6.12], [5.52, 5.83, 10.7], [6.13, 3.01, 1.79], [2.75, 4.14, 7.89], [10.69, 9.49, 3.76], [4.53, 9.08, 7.1], [8.07, 4.88, 0.86], [5.81, 3.13, 9.24], [5.28, 0.36, 8.69], [7.78, 1.49, 6.86], [3.81, 2.06, 0.62], [2.87, 5.11, 10.63], [2.68, 7.17, 8.66], [10.1, 1.84, 5.65], [6.83, 2.98, 4.47], [8.53, 0.49, 3.42], [7.92, 8.22, 0.11], [4.94, 4.8, 4.58], [0.78, 9.18, 7.02], [6.33, 0.41, 0.97], [8.79, 2.41, 10.47], [5.0, 8.63, 9.79], [7.51, 8.62, 7.77], [2.73, 9.41, 4.33], [0.22, 5.28, 2.2], [8.2, 5.3, 8.76], [10.34, 8.06, 1.23], [5.15, 3.0, 6.52], [9.18, 4.65, 4.53], [9.19, 10.45, 0.4], [9.21, 2.9, 2.46], [10.21, 7.02, 4.83], [7.52, 6.33, 2.94], [2.69, 1.02, 6.28], [1.18, 0.01, 0.7], [3.68, 10.33, 2.1], [9.94, 0.64, 8.05], [1.54, 1.68, 9.02], [2.87, 10.01, 8.99], [8.24, 8.63, 3.25], [2.6, 7.05, 2.85], [0.91, 2.89, 0.49], [2.53, 6.62, 5.72], [9.52, 3.23, 7.85], [10.24, 8.7, 9.42], [6.01, 10.61, 5.03], [3.21, 4.26, 2.48], [4.31, 2.14, 4.2], [0.02, 4.88, 9.5], [8.71, 9.72, 5.57], [1.57, 4.09, 4.93], [5.37, 6.07, 7.46], [10.28, 5.53, 6.95], [6.05, 7.78, 4.73]], "Si": [[9.45, 8.85, 0.16], [5.29, 3.25, 4.94], [9.36, 1.83, 7.06], [9.34, 5.85, 5.6], [9.12, 9.8, 4.02], [6.81, 7.78, 3.3], [9.66, 4.77, 8.31], [4.43, 9.65, 8.66]], "Zn": [[3.84, 8.47, 2.74], [1.72, 5.07, 6.65], [1.41, 8.48, 8.89], [2.99, 5.46, 4.06], [4.62, 4.29, 7.97], [2.12, 2.81, 1.91], [7.42, 3.84, 9.97], [6.71, 9.13, 6.11], [6.11, 1.81, 7.67], [3.78, 7.2, 7.09], [1.81, 3.74, 9.5], [6.22, 9.22, 0.46], [6.03, 6.01, 5.6], [5.45, 1.51, 10.27], [2.43, 2.4, 5.07], [7.2, 6.52, 0.46], [7.48, 1.19, 4.95], [2.02, 5.77, 1.53], [2.66, 0.72, 10.39], [1.5, 0.4, 7.58], [7.16, 6.77, 8.01], [3.99, 6.67, 9.9]]}}, "density": {"method": "The volume that VASP's r²SCAN+rVV10 gave after the learned potential's quench.", "known_error": "It was 4% from the measured density (root mean square) in 45 oxide glasses and dense films.", "g_per_cm3": 5.34}, "thermal_conductivity": {"method": "Calculated by the harmonic theory of Allen and Feldman, in r²SCAN+rVV10 without spin, by our plane-wave PAW DFT code. That relaxed the cell's atoms again at its volume, to 0.003 eV/Å, and found its force constants by perturbation theory, at 500 eV and Γ. They were interpolated to 4×4×4 wavevectors, with the long-ranged forces of the Born charges. A mode's diffusivity sums its couplings to the others by the heat flux, and we gave that sum's delta function a Gaussian's standard deviation of 1.1 meV, which is four spacings of the lower half of the modes. The modes have Bose–Einstein statistics, and the structure is frozen at every temperature. Anharmonicity, the long free paths of sound waves, any electrons' heat and a film's interfaces are left out.", "known_error": "It usually reads low, and it failed its check on films. For about 55 bulk oxide glasses at room temperature, it gave a median 0.8 of the measured value, and 0.65 to 1.1 for eight in ten. About a quarter of those were measured as diffusivities, which we multiplied by our own heat capacities. For 19 oxide and nitride films the median was 0.8 too, but that range was 0.5 to 1.6, and it predicted the changes between one laboratory's films no better than assuming none. In–Zn and In–Ga–Zn oxides read 0.45 to 0.75, and no oxide of Hf or Zr could be checked. Other temperatures are nearly unchecked, and the cold values can be much lower still, as Si₃N₄'s was at 100 K.", "at_300_k_w_per_m_k": 0.696, "along_x_y_and_z_at_300_k_w_per_m_k": [0.706, 0.704, 0.677], "by_temperature_w_per_m_k": {"100 K": 0.428, "150 K": 0.54, "200 K": 0.613, "250 K": 0.662, "300 K": 0.696, "400 K": 0.738, "500 K": 0.762, "600 K": 0.776}}, "dielectric_response": {"method": "Perturbation theory in r²SCAN+rVV10 by our DFT code, on a shifted 2×2×2 mesh, with the ions' part from the harmonic modes at Γ. One soft mode can dominate that part in a cell.", "known_error": "These weren't themselves checked against measurements. In 356 oxide cells both constants were a median 2% above those of a method in VASP, whose static constant erred by about 25% against measured oxides. That one was 1.6 to 1.8 times too high for five of nine films with much La or Zr, and only 0.4 to 0.6 of the four highest measured constants, those of Nb₂O₅, SrTa₂O₆, LaLuO₃ and a bismuth borate.", "electronic_dielectric_constant": 3.77, "static_dielectric_constant": 12.2, "mean_born_charges_e": {"In": 3.14, "O": -1.97, "Si": 3.31, "Zn": 2.1}}, "run_times": ["r²SCAN+rVV10 relaxation, perturbation theory with a field and Allen–Feldman sums in our DFT code (98 atoms): 589 s on 16 vCPUs (AMD EPYC)."]}